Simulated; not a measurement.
{"formula": "TiCrP", "space_group": "P-62m", "property": "Bader charges", "method": {"name": "r²SCAN, with Bader's analysis of the density", "program": "our DFT code", "known_error": "In our tests on over 100 crystals, our DFT code's and VASP's mean charges of an element differed by 0.01 e in the median, and by about 0.3 e at most, in perchlorates, where our DFT code's match a calculation with all the electrons."}, "notes": ["A Bader charge is not an oxidation state: in a salt it's usually smaller, and in an alloy it also counts how the atoms share the space.", "Our own script averages the atoms' charges, and gives any maximum of the density on a bond between two like atoms of a non-metal or metalloid to those atoms.", "Electrons between the atoms, as in an electride, count as an atom's unless the density has a maximum there."], "caution": "The crystal's structure or ground state is in some doubt; see the notes after the results.", "values": {"mean_charges_e": {"Ti": 1.37, "Cr": 0.32, "P": -1.69}, "mean_basin_volumes_Å3": {"Ti": 9.4, "Cr": 11.4, "P": 17.2}}, "structure": {"cell": {"a": 6.378, "c": 3.235}, "sites": [["Ti", "3f", 0.4048, 0, 0], ["Cr", "3g", 0.7466, 0, 0.5], ["P", "1a", 0, 0, 0], ["P", "2d", "1/3", "2/3", 0.5]], "relaxed_in": "r²SCAN", "starting_structure": "a measured one from the Crystallography Open Database"}, "ground_state": {"method": "r²SCAN", "program": "our DFT code", "energy_above_hull_meV_per_atom": 0, "magnetic_order": "ferromagnetic"}, "notes_on_the_results": {"notes": ["The remaining notes are on the crystal's structure and ground state.", "Learned potentials relaxed some other structures of this formula and put them higher, and DFT didn't calculate them, so one may still be lower.", "DFT often gives a metal weak moments that the real one lacks, so this one's may not be real."]}, "run_times": {"this_property": ["Our DFT code, r²SCAN single point with Bader charges (9 atoms, 1,024 k-points, spin-polarised): 76 s on 4 vCPUs (AMD EPYC)."]}}